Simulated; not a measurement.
{"formula": "Hf2Ti4In3", "space_group": "C2/m", "property": "magnetic ground state among collinear orders", "method": {"name": "r²SCAN", "program": "dft", "known_error": "On metals with no moment on V to Ni or in an f shell in our tests, it told rightly whether a magnet has a net moment or is an antiferromagnet in 4 of 7, gave moments to 7 of 18 that have no magnetic order, and made weak magnets' moments several times too large. Its competing phases and elements may have used any of our builds. Put on one zero, their energies agreed within 0.13 meV per atom in nine of ten, but about one magnetic run in fifty ended in another state."}, "notes": ["The moments are spins alone, and a site's is that within a sphere whose radius is about 0.4 of its atom's shortest bond.", "A label such as Ti1 counts that element's sites, in the structure's order.", "The values with spin–orbit coupling rest on a further run, with no atom moved and the spins started along c. All the others leave it out.", "r²SCAN can give a metal moments that are too large, or that the real one lacks, and can choose the wrong order."], "caution": "Some of these results are doubtful; see the notes after them.", "values": {"magnetic_order": "antiferromagnetic", "kind_of_order_is_decided_in_this_method": true, "net_moment_μB_per_formula_unit": 0.0, "site_moments_μB": {"Hf": [0.03, -0.03], "Ti1": [0.74, -0.74], "Ti2": [1.06, -1.06]}, "with_spin_orbit": {"sizes_of_spin_moments_μB": {"Ti": {"from": 0.74, "to": 1.07}}}, "without_it_on_the_same_k_points": {"sizes_of_spin_moments_μB": {"Ti": {"from": 0.75, "to": 1.07}}}, "list_of_orders": [{"order": "the ground state's order (spins opposed in half of the Ti1–Ti2 pairs at 2.89 Å and all at 3.85 Å)", "energy_meV_per_magnetic_atom": -52}, {"order": "spins opposed in half of the Ti1–Ti2 pairs at 2.89 Å and none at 3.85 Å", "energy_meV_per_magnetic_atom": -40}, {"order": "spins opposed in all of the Ti1–Ti2 pairs at 2.89 Å and all at 3.85 Å (0.5 μB on Ti)", "energy_meV_per_magnetic_atom": -4.2}, {"order": "no moments", "energy_meV_per_magnetic_atom": 0}]}, "structure": {"cell": {"a": 15.002, "b": 3.236, "c": 7.922, "beta": 111.78}, "sites": [["Hf", "4i", 0.3343, 0, 0.0011], ["Ti", "4i", 0.1987, 0, 0.3355], ["Ti", "4i", 0.4619, 0, 0.6689], ["In", "2a", 0, 0, 0], ["In", "4i", 0.1358, 0, 0.6564]], "relaxed_in": "r²SCAN", "starting_structure": "a calculated one from the Alexandria database"}, "ground_state": {"method": "r²SCAN", "program": "dft", "energy_above_hull_meV_per_atom": 27}, "notes_on_the_results": {"notes": ["By their coarse meshes of k-points, the list's energies can be several meV off.", "Spins are opposed in half of the Ti1–Ti2 pairs at 2.89 Å and in half of the Ti1–Ti1 pairs at 2.97 Å.", "This is the lowest state found from 34 collinear starts. The list's distances and energies, per Ti, are from rougher runs with fewer k-points, on one structure close to the final one. With the two compared states relaxed and with the full k-points, this state lies 40 meV per Ti below the state that parallel spins led to. Some spins of a parallel start turned over by themselves, so there is no relaxed parallel state to compare with.", "In its magnetic order, a distortion strains the crystal by up to 0.4% and shifts atoms by up to 0.01 Å, which is averaged out in the structure that is given."]}}